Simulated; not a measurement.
{"formula": "LiLa2WO6", "space_group": "P2_1/c", "property": "altermagnetism and spin splitting", "method": {"name": "r²SCAN+U (U = 3 eV on W)", "program": "dft", "known_error": "Its classing of a given order agreed with a second analysis for all 137 antiferromagnets in our tests, and r²SCAN overstated the largest splitting by 40% in the one metal that we set against photoemission (Yang et al., arXiv:2405.12575)."}, "notes": ["These values belong to the calculated collinear order, which may well not be the real one, and another order would have others.", "The remaining notes are on the crystal's structure and ground state.", "The gap in r²SCAN+U may be too narrow, but a U on Mo or W can also open a gap in a crystal that is really a metal.", "The magnetic orders were compared without spin–orbit coupling, which is strong on W, and can change which is lowest.", "r²SCAN+U can choose the wrong magnetic order, or give one to a crystal that really has none.", "A U can give moments to a compound with one d electron that really has none, as it does the metal SrVO₃, and VO₂, whose ions really pair."], "caution": "Some of these results are doubtful; see the notes after them.", "structure": {"cell": {"a": 5.643, "b": 5.664, "c": 9.716, "beta": 125.35}, "sites": [["Li", "2a", 0, 0, 0], ["La", "4e", 0.2403, 0.0546, 0.7485], ["W", "2d", 0.5, 0, 0.5], ["O", "4e", 0.1705, 0.1884, 0.4583], ["O", "4e", 0.255, 0.718, 0.4472], ["O", "4e", 0.3488, 0.0158, 0.2586]], "relaxed_in": "r²SCAN+U (U = 3 eV on W)", "starting_structure": "a calculated one from the Alexandria database"}, "values": {"is_altermagnet": true, "largest_spin_moment_within_a_sphere_μB": 0.41, "wave_type": "d", "mean_splitting_in_the_top_1_eV_of_filled_states_eV": 0.009, "mean_splitting_in_the_bottom_1_eV_of_empty_states_eV": 0.01, "largest_splitting_in_those_filled_states_eV": 0.025, "is_clearly_below_other_sorts_of_order": false, "best_other_order_less_best_altermagnet_meV_per_magnetic_atom": 0.5}, "ground_state": {"method": "r²SCAN+U", "program": "dft", "energy_above_hull_meV_per_atom": 26, "magnetic_order": "antiferromagnetic"}, "notes_on_the_results": {"notes": ["In the calculated order, spins are opposed in 4/5 of the W–W pairs at 5.63 Å and in none at 5.66 Å. The real crystal's pattern can be another.", "It is an altermagnet, of d-wave type. No translation or inversion takes one spin's atoms to the other's, but a twofold screw rotation does. So the two spins' bands are split, with a sign that changes across two surfaces through Γ. Of the orders that were searched, the best that isn't an altermagnet lies within 0.5 meV per W of it, which is too close to rank. That compares the best order of each sort on the structure and k-points of the search's rougher runs, and so leaves out what each gains by relaxing. An order that alternates from cell to cell is no altermagnet. For each of the 7 distinct ways to double the cell, the one that is most like this order was also run, with no atom moved from this order's own relaxed structure. The lowest of those, which alternates across the (001) planes, lies within 0.5 meV per W of it, which is too close to rank. The energy that is given for the best other order counts the lowest of the doubled cells too.", "The splittings leave out spin–orbit coupling, and are between each band and the same band of the other spin at its k-point. A mean splitting is over a mesh of 251 k-points that is skewed to keep off the planes where symmetry allows no splitting. The largest splitting found in the top 1 eV of the filled states is 0.025 eV, between −0.06 and −0.04 eV from the valence top, at a point near k = (0.25, 0.25, 0.25). Bands are paired in order of energy, which understates a splitting where they cross. Here k is in the reciprocal axes of the conventional cell. Spin–orbit coupling can quench or turn the moments of W, so the real order is unsure.", "The remaining notes are on the crystal's structure and ground state.", "The lowest calculated mixture of competing phases rests on the fitted energy of W, with which that metal's compounds are usually off by 0.1 eV for each of its atoms, and seldom by over 0.3. Alloys and other metal-rich compounds of W are left out in r²SCAN+U, and one of them might lower the mixture."]}, "run_times": {"this_property": ["r²SCAN+U single point with band energies (20 atoms, 150 k-points, bands at 125 k-points, spin-polarised): 64 s on 16 vCPUs (Intel Xeon).", "r²SCAN+U single point, 8 runs (spin-polarised): from 11 s (20 atoms, 96 k-points) to 56 s (40 atoms, 48 k-points) on 16 vCPUs, summing to 5.1 min.", "Together these used 98 vCPU-minutes."]}}